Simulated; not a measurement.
{"formula": "Cs2TlFeF6", "space_group": "Fm-3m", "property": "Bader charges", "method": {"name": "r²SCAN+U (U = 2.5 eV on Fe), with Bader's analysis of the density", "program": "our DFT code", "known_error": "In our tests on over 100 crystals, our DFT code's and VASP's mean charges of an element differed by 0.01 e in the median, and by about 0.3 e at most, in perchlorates, where our DFT code's match a calculation with all the electrons."}, "notes": ["A Bader charge is not an oxidation state: in a salt it's usually smaller, and in an alloy it also counts how the atoms share the space.", "Our own script averages the atoms' charges, and gives any maximum of the density on a bond between two like atoms of a non-metal or metalloid to those atoms.", "The values leave out spin–orbit coupling.", "The remaining notes are on the crystal's structure and ground state.", "In our tests on five chlorides and bromides, the gap in r²SCAN with a U was up to 1.5 eV too narrow. We have tested no fluoride, whose gap may be several eV too narrow.", "r²SCAN+U can choose the wrong magnetic order, or give one to a crystal that really has none."], "structure": {"cell": {"a": 9.226}, "sites": [["Cs", "8c", 0.25, 0.25, 0.25], ["Tl", "4a", 0, 0, 0], ["Fe", "4b", 0.5, 0.5, 0.5], ["F", "24e", 0.2889, 0, 0]], "relaxed_in": "r²SCAN+U (U = 2.5 eV on Fe)", "starting_structure": "a calculated one from the Materials Project"}, "values": {"mean_charges_e": {"Cs": 0.92, "Tl": 0.88, "Fe": 2.12, "F": -0.81}, "mean_basin_volumes_Å3": {"Cs": 34.9, "Tl": 26.5, "Fe": 7.2, "F": 15.5}}, "ground_state": {"method": "r²SCAN+U", "program": "our DFT code", "energy_above_hull_meV_per_atom": 0, "magnetic_order": "antiferromagnetic"}, "run_times": {"this_property": ["Our DFT code, r²SCAN+U single point with Bader charges (20 atoms, 108 k-points, spin-polarised): 16 s on 16 vCPUs (AMD EPYC)."]}}